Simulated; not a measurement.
{"material": "amorphous SiO₂/largely crystalline HfO₂ with an oxide layer of 75% Mg and 25% Zr", "family": "dipole layers between amorphous silica and largely crystalline hafnia", "design": {"dopant": "Zr", "codopant": "Mg", "share": 75}, "added_cations_1e14_per_cm2": {"Mg": 5.44, "Zr": 1.81}, "method": "Learned potentials made this structure. NEP89 quenched the two films, and PET-MAD relaxed them, and then, with every mass set to 25 u, melted the middle of the stack at 5000 K, held it at 3200 K for 4.5 ps, cooled it to 1400 K in 9 ps and then to 100 K, and relaxed it. r²SCAN at 500 eV (PAW, Γ point, dipole correction) then relaxed it for up to 12 steps, towards 0.12 eV/Å. Atoms tagged 0 stayed where the potentials put them, and those tagged 2 moved as one body. The undoped stacks' and crystalline oxides' values were calculated beforehand in the DFT code, with the same PAW files. A threshold shift is the vacuum step of a blank, which is the same stack with a layer of HfO₂, less this stack's.", "check_against_measurements": "This method missed its check: for six elements, differences between mean shifts were 0.32 V off, where 0.25 was allowed and predicting no change gives 0.44. That supports a large change's direction, and not its size. The other quantities are unchecked. No measured shift was compared for Zr.", "limits": "There is no silicon channel, gate metal or fixed charge, and the layer was put at the interface by hand. The potentials have no explicit long-range electrostatics. PET-MAD's energies favour large dipoles more than r²SCAN's do, so it probably exaggerates differences between layers. The slab's free faces can set its gap. The melt's height is fixed by an assumed volume for each oxide, which the added thickness mostly repeats.", "note": "This is one small glass. Its step scatters from glass to glass by 0.6 to 1.2 V, depending on the layer, so only the mean of many is a prediction. A state's shares are as the DFT code divides it among the atoms, and another division would give other shares.", "zero_of_the_shifts": "The blank only adds HfO₂ to HfO₂, which should shift nothing, yet its vacuum step lies 0.26 ± 0.05 V from that of the stack with no layer, for an unknown cause. So the zero of these shifts is unsure by about that much, and those from the blank were mostly more negative than the measured ones. This layer's mean shift is negative from the blank and positive from the stack with no layer, so the calculation doesn't show which way it moves a threshold.", "threshold_shift_of_all_cells_V": {"mean": -0.155, "standard_error": 0.074, "cells": 128, "mean_from_the_stack_with_no_layer": 0.11}, "r2SCAN": {"vacuum_step_hafnia_less_silica_eV": -0.904, "slab_gap_eV": 4.299, "highest_filled_state_shares": {"Si": 0.0, "O": 0.93, "Hf": 0.04, "Zr": 0.01, "Mg": 0.02}, "lowest_empty_state_shares": {"Si": 0.0, "O": 0.4, "Hf": 0.6, "Zr": 0.0, "Mg": 0.0}, "threshold_shift_V": -1.188, "largest_force_left_eV_per_angstrom": 0.068, "dopants": {"Mg": {"effective_coordination_number": 4.43, "oxygen_bond_angstrom": 2.037, "share_of_its_oxygens_on_Si": 0.5, "share_of_its_oxygens_on_Hf": 0.54}, "Zr": {"effective_coordination_number": 4.63, "oxygen_bond_angstrom": 2.043, "share_of_its_oxygens_on_Si": 0.5, "share_of_its_oxygens_on_Hf": 0.4}}, "Si_O_Si_bridges": 42, "oxygens_on_one_Si": 13, "O_O_bonds": 0}, "structure_from_the_learned_potentials": {"cell_angstrom": [10.5, 10.5, 28.0], "elements": "Si O Si Si Si O O O O Si O O Si O O O O O Si O O Si O O Si Si O Si O Si O O O O Si O O Si O Si O O O Si Si O Si Si Si O Si O O O Si O O O O O O O O Si O O O O O Si O O O Hf Hf Hf Hf Hf Hf O Hf O Hf O O O O O Hf Hf O O O O Hf O O O Hf O O O O O Hf O O O O Hf Hf Hf Hf O O O O O O O O Hf O Hf O O O Hf O O O O Hf O O O O Hf O Hf O O Hf O O O Zr O O O Mg O Zr O Mg Mg O Mg O O Mg Mg", "tags": "111101100011101111100011001001100010010001111001001111000110010000110111121221211111212122211222211112121211212212112211112112211122112222221222111111111111111111", "positions_angstrom": [[9.845, 8.36, 11.62], [10.141, 9.93, 11.213], [6.435, 9.582, 11.096], [2.651, 7.863, 9.203], [8.864, 7.868, 6.211], [0.694, 3.724, 12.331], [2.153, 7.433, 10.656], [5.533, 2.681, 6.548], [7.373, 4.471, 5.908], [2.384, 2.802, 8.764], [2.757, 8.592, 13.14], [9.303, 4.036, 10.21], [4.778, 5.214, 11.741], [10.433, 10.126, 8.439], [6.682, 8.841, 17.936], [8.781, 1.254, 9.609], [9.427, 7.692, 10.18], [3.296, 1.632, 9.503], [8.073, 7.508, 9.305], [9.747, 3.645, 5.259], [7.304, 3.575, 8.352], [9.928, 2.061, 5.639], [7.59, 0.168, 11.526], [0.297, 1.176, 17.053], [4.35, 5.27, 8.668], [6.373, 3.944, 7.058], [3.239, 9.391, 9.22], [0.784, 9.171, 7.427], [3.167, 4.187, 8.549], [2.183, 7.215, 12.286], [8.603, 8.437, 12.629], [6.188, 0.344, 5.529], [8.029, 0.079, 7.375], [1.421, 7.861, 8.112], [0.011, 3.256, 10.944], [2.064, 2.247, 7.3], [4.922, 0.519, 7.882], [6.307, 1.406, 14.709], [10.311, 8.581, 6.29], [8.949, 4.845, 6.041], [3.718, 6.763, 8.747], [1.543, 8.239, 15.573], [5.147, 0.931, 19.146], [8.48, 4.576, 8.916], [4.126, 0.253, 9.26], [1.906, 10.106, 6.744], [2.13, 1.106, 6.167], [9.065, 0.605, 11.057], [5.07, 1.144, 6.382], [5.334, 5.141, 7.399], [4.425, 9.827, 15.846], [5.82, 8.977, 12.47], [5.164, 10.477, 10.51], [7.72, 5.93, 9.387], [7.746, 10.481, 5.769], [3.649, 1.097, 5.583], [9.071, 6.394, 5.536], [4.997, 4.984, 10.136], [6.21, 4.965, 12.47], [9.815, 1.931, 7.268], [0.899, 1.515, 5.168], [5.464, 1.158, 13.351], [9.45, 4.824, 7.598], [9.256, 0.728, 8.207], [8.181, 7.773, 7.696], [7.981, 8.925, 5.329], [3.788, 4.136, 12.47], [9.9, 1.856, 11.721], [8.751, 1.072, 5.052], [1.874, 9.28, 14.423], [6.949, 8.511, 9.972], [1.099, 2.958, 9.767], [3.425, 6.581, 17.284], [6.977, 9.226, 22.519], [7.043, 5.078, 18.827], [8.727, 6.642, 21.42], [5.224, 1.39, 21.418], [3.51, 5.089, 18.604], [5.225, 6.64, 21.421], [6.934, 6.966, 14.25], [5.126, 2.372, 17.308], [9.075, 9.396, 18.442], [6.751, 4.98, 14.386], [1.392, 3.915, 18.25], [1.724, 0.021, 22.889], [8.584, 4.593, 14.384], [10.48, 5.234, 20.941], [1.771, 6.331, 19.253], [10.476, 9.229, 22.52], [1.725, 6.64, 21.425], [10.472, 10.483, 20.936], [1.73, 1.224, 19.39], [1.336, 4.608, 15.599], [3.474, 10.478, 20.934], [10.476, 3.977, 22.522], [6.977, 2.503, 21.13], [1.723, 2.827, 22.945], [5.158, 6.35, 19.257], [8.413, 7.748, 17.486], [4.003, 9.258, 17.307], [8.742, 4.098, 18.503], [8.727, 8.078, 22.947], [0.156, 2.39, 14.849], [5.225, 0.019, 22.89], [7.183, 0.135, 18.749], [10.477, 7.759, 21.13], [7.729, 0.616, 14.675], [5.311, 0.689, 15.875], [8.724, 0.02, 22.894], [3.255, 0.077, 18.789], [8.727, 1.391, 21.419], [3.476, 9.226, 22.518], [10.49, 0.263, 18.789], [1.725, 8.08, 22.948], [6.99, 1.59, 17.485], [6.966, 6.242, 17.178], [6.978, 10.476, 20.934], [3.475, 7.753, 21.132], [8.611, 6.543, 19.318], [4.713, 5.688, 14.809], [3.616, 3.87, 16.809], [3.039, 4.75, 14.491], [10.475, 2.511, 21.127], [1.666, 2.791, 16.543], [10.354, 6.697, 17.424], [6.976, 7.753, 21.131], [8.722, 5.269, 22.891], [1.683, 7.579, 17.464], [8.812, 1.237, 19.381], [3.154, 10.218, 14.904], [5.226, 2.827, 22.944], [3.472, 5.226, 20.938], [10.375, 5.151, 18.814], [5.372, 3.846, 18.673], [6.973, 5.227, 20.936], [3.475, 2.504, 21.131], [5.224, 5.268, 22.894], [3.474, 3.975, 22.522], [8.727, 2.828, 22.947], [1.723, 1.392, 21.416], [2.712, 2.67, 14.423], [5.226, 8.078, 22.945], [6.976, 3.975, 22.519], [1.725, 5.27, 22.901], [1.593, 9.27, 18.523], [0.546, 7.685, 12.406], [1.207, 1.725, 13.24], [4.096, 6.677, 12.074], [8.748, 8.717, 15.745], [6.111, 2.962, 15.238], [4.051, 2.338, 12.907], [2.786, 0.984, 12.322], [7.523, 8.811, 14.216], [3.248, 1.441, 17.307], [5.266, 7.488, 17.549], [9.654, 0.75, 15.458], [0.678, 10.34, 14.092], [5.01, 7.349, 13.71], [2.01, 6.006, 13.357], [5.344, 8.749, 15.1], [10.419, 4.363, 14.234], [4.175, 10.149, 12.712]]}, "structure_after_r2SCAN": {"cell_angstrom": [10.5, 10.5, 28.0], "elements": "Si O Si Si Si O O O O Si O O Si O O O O O Si O O Si O O Si Si O Si O Si O O O O Si O O Si O Si O O O Si Si O Si Si Si O Si O O O Si O O O O O O O O Si O O O O O Si O O O Hf Hf Hf Hf Hf Hf O Hf O Hf O O O O O Hf Hf O O O O Hf O O O Hf O O O O O Hf O O O O Hf Hf Hf Hf O O O O O O O O Hf O Hf O O O Hf O O O O Hf O O O O Hf O Hf O O Hf O O O Zr O O O Mg O Zr O Mg Mg O Mg O O Mg Mg", "tags": "111101100011101111100011001001100010010001111001001111000110010000110111121221211111212122211222211112121211212212112211112112211122112222221222111111111111111111", "positions_angstrom": [[9.849, 8.41, 11.574], [10.153, 9.978, 11.16], [6.463, 9.648, 11.059], [2.649, 7.86, 9.195], [8.864, 7.868, 6.211], [0.709, 3.87, 12.22], [2.087, 7.412, 10.613], [5.533, 2.681, 6.548], [7.373, 4.471, 5.908], [2.384, 2.802, 8.764], [2.715, 8.765, 12.977], [9.277, 4.086, 10.189], [4.824, 5.386, 11.726], [10.433, 10.126, 8.439], [6.625, 9.054, 17.685], [8.79, 1.293, 9.594], [9.444, 7.711, 10.143], [3.28, 1.628, 9.494], [8.073, 7.53, 9.3], [9.747, 3.645, 5.259], [7.304, 3.575, 8.352], [9.928, 2.061, 5.639], [7.607, 0.24, 11.508], [0.239, 1.364, 16.89], [4.35, 5.27, 8.668], [6.373, 3.944, 7.058], [3.244, 9.389, 9.234], [0.784, 9.171, 7.427], [3.167, 4.187, 8.549], [2.193, 7.304, 12.248], [8.578, 8.513, 12.535], [6.188, 0.344, 5.529], [8.029, 0.079, 7.375], [1.421, 7.861, 8.112], [0.006, 3.327, 10.883], [2.064, 2.247, 7.3], [4.922, 0.519, 7.882], [6.289, 1.601, 14.571], [10.311, 8.581, 6.29], [8.949, 4.845, 6.041], [3.718, 6.763, 8.747], [1.497, 8.444, 15.401], [5.082, 1.165, 18.94], [8.456, 4.607, 8.9], [4.115, 0.259, 9.248], [1.906, 10.106, 6.744], [2.13, 1.106, 6.167], [9.092, 0.667, 11.047], [5.07, 1.144, 6.382], [5.334, 5.141, 7.399], [4.383, 10.024, 15.697], [5.83, 9.076, 12.432], [5.172, 10.524, 10.486], [7.692, 5.957, 9.372], [7.746, 10.481, 5.769], [3.649, 1.097, 5.583], [9.071, 6.394, 5.536], [5.004, 5.018, 10.138], [6.28, 5.306, 12.438], [9.815, 1.931, 7.268], [0.899, 1.515, 5.168], [5.467, 1.296, 13.214], [9.45, 4.824, 7.598], [9.256, 0.728, 8.207], [8.181, 7.773, 7.696], [7.981, 8.925, 5.329], [3.9, 4.314, 12.532], [9.918, 1.935, 11.688], [8.751, 1.072, 5.052], [1.843, 9.468, 14.244], [6.969, 8.569, 9.945], [1.073, 2.978, 9.71], [3.344, 6.78, 17.062], [6.905, 9.484, 22.313], [7.0, 5.307, 18.633], [8.655, 6.9, 21.214], [5.153, 1.648, 21.211], [3.463, 5.336, 18.428], [5.153, 6.897, 21.215], [7.024, 7.2, 14.292], [5.081, 2.574, 17.166], [8.988, 9.589, 18.328], [6.829, 5.202, 14.37], [1.376, 4.155, 18.126], [1.652, 0.279, 22.682], [8.658, 4.822, 14.296], [10.408, 5.491, 20.735], [1.714, 6.593, 19.061], [10.404, 9.487, 22.314], [1.653, 6.898, 21.218], [10.4, 10.74, 20.73], [1.649, 1.46, 19.186], [1.326, 4.808, 15.522], [3.402, 10.736, 20.727], [10.404, 4.234, 22.316], [6.905, 2.761, 20.924], [1.651, 3.085, 22.739], [5.1, 6.603, 19.03], [8.372, 7.981, 17.3], [3.918, 9.476, 17.148], [8.702, 4.339, 18.312], [8.655, 8.336, 22.741], [0.15, 2.608, 14.741], [5.153, 0.277, 22.684], [7.123, 0.337, 18.554], [10.405, 8.017, 20.924], [7.716, 0.838, 14.535], [5.271, 0.886, 15.722], [8.652, 0.277, 22.688], [3.168, 0.304, 18.603], [8.655, 1.649, 21.213], [3.404, 9.484, 22.312], [10.411, 0.466, 18.618], [1.654, 8.338, 22.742], [6.947, 1.8, 17.293], [6.953, 6.418, 16.954], [6.906, 10.734, 20.728], [3.403, 8.01, 20.926], [8.538, 6.791, 19.114], [4.793, 5.923, 14.775], [3.598, 4.098, 16.632], [3.128, 4.92, 14.551], [10.403, 2.768, 20.921], [1.597, 2.979, 16.418], [10.302, 6.931, 17.235], [6.905, 8.011, 20.924], [8.651, 5.526, 22.685], [1.628, 7.81, 17.285], [8.738, 1.464, 19.176], [3.134, 10.396, 14.724], [5.154, 3.085, 22.738], [3.4, 5.484, 20.732], [10.334, 5.386, 18.616], [5.328, 4.078, 18.494], [6.901, 5.485, 20.73], [3.403, 2.762, 20.924], [5.152, 5.526, 22.688], [3.402, 4.233, 22.315], [8.655, 3.085, 22.741], [1.651, 1.65, 21.21], [2.713, 2.842, 14.385], [5.154, 8.336, 22.738], [6.904, 4.232, 22.313], [1.654, 5.528, 22.694], [1.516, 9.497, 18.345], [0.529, 7.735, 12.388], [1.216, 1.923, 13.179], [4.096, 6.84, 11.996], [8.8, 9.062, 15.623], [6.08, 3.166, 15.059], [4.046, 2.496, 12.88], [2.785, 1.174, 12.246], [7.537, 9.036, 14.116], [3.192, 1.664, 17.126], [5.226, 7.675, 17.231], [9.61, 0.933, 15.31], [0.649, 10.528, 13.93], [5.088, 7.502, 13.61], [2.058, 6.129, 13.356], [5.308, 8.91, 15.017], [10.506, 4.659, 14.072], [4.164, 10.3, 12.574]]}, "run_times": ["melt and quench of 2 cells with the learned potential PET-MAD, 64 runs (162 atoms): 2,016 to 4,498 s each on 4 vCPUs (AMD EPYC, Intel Xeon).", "r²SCAN relaxation, 128 runs (162 atoms): 100 to 1,011 s each on 16 vCPUs (AMD EPYC, Intel Xeon).", "HSE06 single point, 4 runs (162 atoms): 415 to 846 s each on 16 vCPUs (AMD EPYC, Intel Xeon)."]}